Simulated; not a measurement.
{"formula": "V2Pt3Zn", "space_group": "P4/mmm", "property": "magnetic moments under pressure", "method": {"name": "r²SCAN, from cells of slightly less and more volume with the shape and atoms relaxed, at 0 K", "program": "dft", "known_error": "In our tests of r²SCAN on three strongly magnetic metals, the net moment's fall with pressure was within 12% of the measured one in two of them, but three times too small in YFe₂, and in 29 crystals whose d ln m/d ln V was 1 or more, another meta-GGA found no magnetic order in half, and typically differed by a factor of two in the rest."}, "notes": ["r²SCAN can give V, Cr or Mn moments that are too large, or that the real metal lacks, and may then make it far too soft. In one test, on ten metals in which a third or more of the atoms were of those elements and had at least 1 μB, three bulk moduli were 24 to 43% below the measured ones, and the rest within 18%.", "The values leave out spin–orbit coupling."], "caution": "The crystal's structure or ground state is in some doubt; see the notes after the results.", "structure": {"cell": {"a": 2.761, "c": 11.263}, "sites": [["V", "2g", 0, 0, 0.1706], ["Pt", "1c", 0.5, 0.5, 0], ["Pt", "2h", 0.5, 0.5, 0.3348], ["Zn", "1b", 0, 0, 0.5]], "relaxed_in": "r²SCAN", "starting_structure": "a calculated one from the Alexandria database"}, "values": {"log_moment_slope_with_log_volume": 2.68, "hydrostatic_bulk_modulus_GPa": 204}, "ground_state": {"method": "r²SCAN", "program": "dft", "energy_above_hull_meV_per_atom": 17, "magnetic_order": "antiferromagnetic"}, "notes_on_the_results": {"notes": ["With 2% less and more volume (steps of 0.02 in ln V), and the shape and atoms relaxed, in the same magnetic order, the pressure changes by +4.28 and −3.87 GPa, which is a bulk modulus of 204 GPa. Each 1% of volume changes a by 0.34% and c by 0.32%.", "The integral of the spin density's size, which is 0.58 μB per atom, changes by −5.57% when squeezed and by +5.16% when stretched, so d ln m/d ln V is 2.68.", "The remaining notes are on the crystal's structure and ground state.", "Only some starts reach its moments, and DFT often gives such a metal moments that the real one lacks, so this one's may not be real.", "In its magnetic order, a distortion strains the crystal by up to 0.4%, which is averaged out in the structure that is given."]}, "run_times": {"this_property": ["r²SCAN relaxation in a fixed cell, 8 runs (12 atoms, 546 k-points, spin-polarised): from 27 s (1 step) to 49 s (4 steps) on 16 vCPUs (AMD EPYC), summing to 5.0 min."]}}